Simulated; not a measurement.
{"formula": "TbB2", "space_group": "P6/mmm", "property": "plasma frequency and Fermi velocity", "method": {"name": "r²SCAN", "program": "Our DFT code and BoltzTraP2 26.3.1", "known_error": "In our tests on 28 metals, its plasma frequencies missed the measured ones by 13% in the median and were mostly too high, most of all in the magnets Fe and FeSn, at 1.7 and 2.6 times the measured."}, "notes": ["BoltzTraP2 interpolated the bands from 396 irreducible k-points. The sums over the Fermi surface are at 300 K, without spin–orbit coupling. The plasma frequency is Drude's, unscreened. All electrons are taken to have one mean free path λ, which isn't calculated. Correlations that make electrons heavier are left out.", "The remaining notes are on the crystal's structure and ground state.", "Tb is calculated as trivalent, with its 4f electrons held in the core, so their moment and levels are left out. Its PAW file is pslibrary's, regenerated with an added f projector that was set by agreement with VASP."], "structure": {"cell": {"a": 3.302, "c": 3.904}, "sites": [["Tb", "1a", 0, 0, 0], ["B", "2d", "1/3", "2/3", 0.5]], "relaxed_in": "r²SCAN", "starting_structure": "a measured one from the Crystallography Open Database"}, "values": {"plasma_frequency_eV": 5.31, "rms_fermi_velocity_1e5_m_per_s": 6.64, "resistivity_times_mean_free_path_1e-16_ohm_m2": 11.7, "lowest_plasma_frequency_eV": 4.81, "highest_plasma_frequency_eV": 5.55, "resistivity_times_mean_free_path_along_best_axis_1e-16_ohm_m2": 10.6, "resistivity_times_mean_free_path_along_worst_axis_1e-16_ohm_m2": 15.1}, "ground_state": {"method": "r²SCAN", "program": "our DFT code", "energy_above_hull_meV_per_atom": 17, "magnetic_order_without_4f_moments": "none"}, "notes_on_the_results": {"notes": ["The plasma frequency is 5.55 eV in the ab plane and 4.81 along c, with a root mean square of 5.31. On their own k-mesh, these sums have 0.30 states per eV and atom at the Fermi level.", "The resistivity times λ is 10.6 × 10⁻¹⁶ Ω m² in the ab plane and 15.1 along c, with a harmonic mean of 11.7."]}, "run_times": {"this_property": ["Our DFT code, r²SCAN single point with band energies, 3 runs (3 atoms, 1,440 k-points): from 8 s (bands at 168 k-points) to 10 s (bands at 320 k-points) on 4 vCPUs (AMD EPYC), summing to 27 s.", "BoltzTraP2, band interpolation and Boltzmann transport, 2 runs (3 atoms, 3 bands): 8 s (168 irreducible k-points) and 10 s (396 irreducible k-points) on 4 vCPUs (AMD EPYC).", "Together these used 3.0 vCPU-minutes."]}}